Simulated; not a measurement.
{"formula": "MgGeBr4", "space_group": "C2/m", "property": "effective masses", "method": {"name": "r²SCAN+rVV10 without spin–orbit coupling or phonons, as the bare bands' conductivity masses, averaged over each edge's carriers at 300 K", "program": "The DFT code and BoltzTraP2 26.3.1", "known_error": "In our tests against HSE06 with spin–orbit coupling, r²SCAN's mean masses were 8% off for the electrons of 12 semiconductors and 13% off for the holes of nine, which were mostly too light."}, "notes": ["The layers lie in the bc plane.", "A carrier's mass is the harmonic mean over directions.", "The distance to the next band is the least at one k-point, among the states within 0.1 eV of the edge.", "Coordinates of k are in the reciprocal axes of the conventional cell.", "The remaining notes are on the crystal's structure and ground state.", "The gap of a halide in r²SCAN+rVV10 is typically 25 to 35% too narrow, by our tests."], "values": {"electron_mass_mₑ": 0.5, "electron_masses_by_direction_mₑ": {"along b": 0.31, "at 3° from c": 0.42, "at 3° from the normal to the bc plane": 2.8}, "electron_mass_within_layers_mₑ": 0.36, "electron_density_of_states_mass_mₑ": 0.67, "effective_density_of_conduction_states_at_300_K_per_cm3": 1.4e+19, "conduction_bottom_at": "zone-boundary point k = (1, 0, 0)", "distance_to_the_next_conduction_band_eV": 0.86, "hole_mass_mₑ": 0.97, "hole_masses_by_direction_mₑ": {"at 13° from the normal to the ab plane": 0.53, "at 13° from a": 1.6, "along b": 1.8}, "hole_mass_within_layers_mₑ": 0.84, "hole_density_of_states_mass_mₑ": 1.1, "effective_density_of_valence_states_at_300_K_per_cm3": 3e+19, "valence_top_at": "zone-boundary point k = (0, 0, 0.5)", "distance_to_the_next_valence_band_eV": 1.38}, "structure": {"cell": {"a": 14.239, "b": 3.901, "c": 6.854, "beta": 118.25}, "sites": [["Mg", "2a", 0, 0, 0], ["Ge", "2d", 0, 0.5, 0.5], ["Br", "4i", 0.1246, 0, 0.8053], ["Br", "4i", 0.3789, 0, 0.7249]], "relaxed_in": "r²SCAN+rVV10", "starting_structure": "a calculated one from the Alexandria database"}, "ground_state": {"method": "r²SCAN+rVV10", "program": "dft", "energy_above_hull_meV_per_atom": 14, "magnetic_order": "none"}, "run_times": {"this_property": ["r²SCAN+rVV10 single point with band energies (6 atoms, 60 k-points, bands at 95 k-points): 10 s on 4 vCPUs (Intel Xeon).", "r²SCAN+rVV10 single point with band energies, 4 runs (6 atoms, 60 k-points): from 4 s (bands at 292 k-points) to 5 s (bands at 320 k-points) on 16 vCPUs (AMD EPYC), summing to 17 s.", "BoltzTraP2, band interpolation and Boltzmann transport (6 atoms, 2 bands, 608 irreducible k-points): 9 s on 4 vCPUs (AMD EPYC).", "Together these used 5.8 vCPU-minutes."]}}